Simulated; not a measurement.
{"formula": "C8H12Br2O4", "space_group": "P2_1/c", "property": "spin–orbit splittings at the band edges", "method": {"name": "r²SCAN with spin–orbit coupling", "program": "dft", "known_error": "In our tests on 11 semiconductors with no atom heavier than tellurium, r²SCAN's split-off energies were typically 5% under the measured ones (in Carrier and Wei, arXiv:cond-mat/0403409), while its gaps are usually too narrow, and its spin splittings have had only one test against measurement (Sakano et al., arXiv:1205.3005)."}, "notes": ["The bands, and so the gap, were made self-consistent with spin–orbit coupling, with no atom moved.", "The crystal has an inversion, which with time reversal keeps every level twofold, so no band's spins are split.", "Coordinates of k are in the reciprocal axes of the conventional cell.", "The remaining notes are on the crystal's structure and ground state.", "In a crystal of molecules, the gap in r²SCAN+rVV10 was typically 35 to 45% narrower than by G₀W₀ in our tests."], "structure": {"cell": {"a": 4.365, "b": 11.834, "c": 10.459, "beta": 90.84}, "sites": [["C", "4e", 0.0575, 0.0017, 0.3161], ["C", "4e", 0.0706, 0.0411, 0.4532], ["C", "4e", 0.2302, 0.0796, 0.2286], ["C", "4e", 0.2939, 0.1398, 0.0171], ["H", "4e", 0.0561, 0.6211, 0.0456], ["H", "4e", 0.1754, 0.0119, 0.7186], ["H", "4e", 0.1817, 0.124, 0.9256], ["H", "4e", 0.3072, 0.0609, 0.4805], ["H", "4e", 0.2836, 0.2291, 0.0417], ["H", "4e", 0.5322, 0.1122, 0.0167], ["O", "4e", 0.1243, 0.0745, 0.1089], ["O", "4e", 0.4451, 0.1373, 0.2637], ["Br", "4e", 0.2585, 0.6476, 0.7928]], "relaxed_in": "r²SCAN+rVV10", "starting_structure": "a measured one from the Crystallography Open Database"}, "values": {"r²SCAN_gap_without_the_coupling_eV": 4.5, "r²SCAN_gap_with_the_coupling_eV": 4.47, "valence_top_at": "zone-boundary point k = (0.5, 0, 0)", "conduction_bottom_at": "near k = (0, 0.33, 0)", "valence_spin_splitting_meV": 0, "valence_spin_splitting_coefficient_α_eV_Å": 0, "conduction_spin_splitting_meV": 0, "conduction_spin_splitting_coefficient_α_eV_Å": 0}, "ground_state": {"method": "r²SCAN+rVV10", "program": "dft", "energy_above_hull_meV_per_atom": 206, "magnetic_order": "none"}, "notes_on_the_results": {"notes": ["Without the coupling, neither edge is a threefold level that lies clear of the other bands, so no split-off energy is given.", "The remaining notes are on the crystal's structure and ground state.", "Its volume ends 7% smaller than in the measured structure from which it began. The calculation leaves out thermal and zero-point expansion."]}, "run_times": {"this_property": ["r²SCAN single point, 2 runs (52 atoms): 7 s (20 k-points) and 10 s (84 k-points) on 16 vCPUs (AMD EPYC).", "r²SCAN single point with band energies, 3 runs (52 atoms, 20 k-points): from 6 s (bands at 10 k-points) to 22 s (bands at 58 k-points) on 16 vCPUs (AMD EPYC), summing to 40 s.", "r²SCAN+SOC single point with band energies (52 atoms, 20 k-points, with a search for the band edges over many further k-points): 26 s on 16 vCPUs (Intel Xeon).", "Together these used 22 vCPU-minutes."]}}